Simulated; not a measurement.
{"material": "Ni₃B on AlN(000-1)", "family": "contacts to nitride semiconductors", "design": {"semiconductor": "AlN", "face": "(000-1)", "contact": "Ni3B"}, "name": "Ni₃B on AlN(000-1)", "semiconductor": "AlN", "semiconductor_face": "(000-1)", "contact": "Ni3B", "contact_structure": "relaxed from COD 8102955", "contact_space_group": "Pnma", "spin": "none, so any magnetic order is left out", "terminating_element": null, "segregated_element": null, "method": "Periodic cells of alternating semiconductor and contact, each with two interfaces and its own orientation of the contact, which takes the strain. The learned potential PET-MAD chose each cell's endings and arrangement. Our DFT code then relaxed all but the semiconductor's middle in r²SCAN (PAW, 480 eV). A barrier joins r²SCAN's Fermi level to the bulk's HSE06 band edges through the electrostatic potential in that middle, with spin–orbit coupling in the valence edge. It is the named face's, and the interface energy is the mean of that face's and the opposite one's. The interface energy is against the bulk semiconductor and the strained contact, whose strain energy is the learned potential's, at the chemical potentials given, which are in the middle of any range that is left free, and against the pure element for any added atoms. That with no reservoir has each cell at the potentials that favour it least, of those that the two crystals allow. A relaxation has settled once its forces are under 0.12 eV/Å and the next step promises under 0.03 eV, or once they are under 0.35 eV/Å and two steps have gained under 0.03 eV.", "check_against_measurements": {"summary": "This method failed its comparison with measurements on such contacts. Against published electron barriers of 13 contacts on GaN and AlN, it was 1.16 eV off (root mean square), though studies of n-type and p-type layers differ by more than that among themselves. Within one study, the difference between two contacts was 1.00 eV off, which is worse than the 0.42 eV of predicting none. AlGaN₂, BN, most compounds and interface energies are unchecked. That comparison came before the search was made to favour stoichiometric faces, and a rerun of most of its cases was still worse than predicting none. The calculated gaps of GaN and AlN are 3.15 and 5.61 eV, against a measured 3.43 (Liu et al., MRS Proceedings) and 6.02 (Physical Review B 82, 075208, 2010). So these values are this method's, and aren't known to be a real contact's.", "properties": {}}, "notes": ["on this polar face the barrier is rough, as the potential's slope in the semiconductor's middle is followed in a straight line to the face", "every interface is clean and at 0 K; the search lets the outer 3 to 4 Å of each crystal mix, which for a reactive metal can take up most or all of the contact, as that may be only 11 Å thick", "the search is short and can miss the lowest arrangement, and the barriers have no image lowering or band bending", "the k-mesh is shifted to leave out the zone's centre, so states at a band's very edge aren't sampled; a negative barrier means that the Fermi level lies in the band, and its size is rough", "VASP supplied the band edges' small steps from the k-mesh to the true extrema, and the spin–orbit shift", "in choosing the cells, any more or less N than a stoichiometric face has was priced at whichever end of the semiconductor's range of chemical potentials favours it least", "the search could add or remove outer atoms, so the element that meets the contact needn't be the one that usually ends this face"], "electron_barrier_eV": 2.48, "hole_barrier_eV": 3.13, "hse06_band_gap_eV": 5.61, "interface_energy_J_per_m2": 2.34, "interface_energy_with_no_reservoir_J_per_m2": 2.54, "values_are": "means over the cells", "cells_without_a_result": 0, "barrier_standard_error_eV": 0.19, "barrier_standard_error_is": "from the 0.27 eV by which such a contact's cells usually scatter", "chemical_potentials_against_the_elements_eV": {"Al": -1.63, "N": -1.63, "Ni": -0.16, "B": -0.48}, "cells": [{"contact_face": "(001)", "contact_strains_percent": [4.7, -5.3], "area_angstrom2": 33.4, "formula": "Al36B13N36Ni36", "electron_barrier_eV": 2.62, "hole_barrier_eV": 2.99, "interface_energy_J_per_m2": 2.21, "rough_electron_barrier_at_the_opposite_face_eV": 2.96, "k_mesh": [6, 4, 1], "largest_force_eV_per_angstrom": 0.037, "relaxation_settled": true, "thickest_mixed_layer_angstrom": 0.0, "contact_atoms": 49, "contact_atoms_over_3.6_angstrom_from_the_semiconductors": 33, "structure_from_the_learned_potential": {"lattice_angstrom": [[4.659, 2.69, 0.0], [-3.106, 5.38, 0.0], [1.009, 0.802, 36.087]], "species": ["Ni", "Ni", "Ni", "B", "B", "Ni", "Ni", "Ni", "B", "Ni", "Ni", "Ni", "Al", "Al", "Al", "Al", "N", "N", "N", "N", "Al", "Al", "Al", "Al", "N", "N", "N", "N", "Al", "Al", "Al", "Al", "N", "N", "N", "N", "Al", "Al", "Al", "Al", "N", "N", "N", "N", "Al", "Al", "Al", "Al", "N", "N", "N", "N", "Al", "Al", "Al", "Al", "N", "N", "N", "N", "Al", "Al", "Al", "Al", "N", "N", "N", "N", "Al", "Al", "Al", "Al", "N", "N", "N", "N", "Al", "Al", "Al", "Al", "N", "N", "N", "N", "B", "B", "Ni", "Ni", "Ni", "Ni", "Ni", "Ni", "B", "B", "Ni", "Ni", "Ni", "Ni", "Ni", "Ni", "B", "B", "Ni", "Ni", "Ni", "Ni", "Ni", "Ni", "B", "B", "Ni", "Ni", "Ni", "Ni", "Ni", "Ni", "B", "B", "Ni", "Ni", "Ni"], "cartesian_positions_angstrom": [[0.006, 2.237, -14.367], [-1.167, 4.269, -14.367], [4.195, 2.426, -14.242], [0.792, 4.045, -13.785], [-1.888, 6.084, -13.521], [2.448, 4.999, -13.161], [1.914, 2.5, -12.872], [0.016, 5.79, -12.871], [3.676, 2.125, -12.296], [-2.209, 4.514, -12.255], [-0.296, 1.213, -12.252], [-0.024, 3.575, -11.978], [1.58, 2.651, -10.331], [-0.019, 5.422, -10.33], [3.071, 5.359, -10.326], [-3.101, 5.381, -10.133], [0.003, 3.587, -9.754], [1.545, 6.249, -9.648], [3.078, 3.592, -9.648], [1.571, 0.906, -9.632], [0.001, 3.587, -7.785], [3.094, 3.594, -7.736], [1.554, 6.262, -7.736], [1.563, 0.902, -7.729], [1.549, 8.067, -7.185], [-1.541, 2.696, -7.179], [1.542, 2.698, -7.175], [0.002, 5.366, -7.175], [3.112, 5.383, -5.265], [0.001, 5.373, -5.263], [-0.001, -0.001, -5.268], [1.549, 2.693, -5.263], [1.553, 6.275, -4.689], [1.552, 0.896, -4.691], [3.106, 3.587, -4.689], [-0.0, 3.586, -4.678], [1.553, 6.276, -2.781], [1.553, 0.897, -2.781], [3.106, 3.586, -2.781], [0.0, 3.586, -2.781], [3.106, 5.38, -2.193], [0.0, 5.38, -2.193], [0.0, 0.0, -2.193], [1.553, 2.69, -2.193], [3.106, 5.38, -0.294], [0.0, 5.38, -0.294], [0.0, 0.0, -0.294], [1.553, 2.69, -0.294], [1.553, 6.276, 0.294], [1.553, 0.897, 0.294], [3.106, 3.586, 0.294], [0.0, 3.586, 0.294], [1.553, 6.276, 2.193], [1.553, 0.897, 2.193], [3.106, 3.586, 2.193], [0.0, 3.586, 2.193], [3.106, 5.38, 2.781], [0.0, 5.38, 2.781], [0.0, 0.0, 2.781], [1.553, 2.69, 2.781], [3.107, 5.38, 4.676], [0.002, 5.379, 4.676], [0.001, 0.001, 4.675], [1.553, 2.689, 4.672], [1.553, 6.277, 5.276], [1.554, 0.898, 5.282], [3.103, 3.584, 5.274], [0.003, 3.585, 5.282], [3.103, 3.585, 7.161], [1.556, 6.281, 7.166], [1.552, 0.9, 7.171], [0.001, 3.582, 7.174], [3.104, 5.372, 7.76], [-0.003, 0.009, 7.769], [0.002, 5.38, 7.777], [1.557, 2.688, 7.808], [3.065, 5.354, 9.649], [0.054, 5.389, 9.657], [4.616, 2.679, 9.657], [1.58, 2.714, 9.703], [-0.014, 3.581, 10.211], [1.562, 6.298, 10.219], [-1.555, 6.253, 10.242], [3.114, 3.584, 10.307], [-0.394, 3.499, 11.632], [-1.528, 6.034, 11.664], [2.198, 6.451, 12.085], [3.354, 4.358, 12.145], [3.044, 1.981, 12.262], [-0.321, 5.026, 12.962], [0.916, 2.981, 13.05], [0.517, 0.53, 13.27], [1.757, 4.83, 13.392], [2.175, 1.5, 14.015], [-1.286, 3.072, 14.194], [1.039, 6.595, 14.322], [2.963, 3.323, 14.359], [0.64, 1.966, 15.264], [-1.256, 5.294, 15.258], [1.048, 4.411, 15.341], [4.507, 2.81, 15.636], [-0.584, 3.473, 16.117], [2.868, 1.878, 16.418], [3.274, 4.333, 16.516], [2.089, 6.383, 16.495], [-0.252, 5.031, 17.421], [0.932, 2.978, 17.424], [0.541, 0.533, 17.526], [1.737, 4.814, 17.774], [2.168, 1.474, 18.338], [-1.3, 3.061, 18.584], [2.976, 3.315, 18.68], [1.061, 6.634, 18.675], [0.592, 1.943, 19.595], [-1.319, 5.256, 19.596], [1.008, 4.39, 19.634], [4.472, 2.803, 19.985], [-0.621, 3.45, 20.517], [2.833, 1.857, 20.669], [3.217, 4.301, 20.898], [2.036, 6.348, 20.898]]}, "structure_relaxed_in_r2scan": {"lattice_angstrom": [[4.659, 2.69, 0.0], [-3.106, 5.38, 0.0], [0.97, 0.74, 36.131]], "species": ["Ni", "Ni", "Ni", "B", "B", "Ni", "Ni", "Ni", "B", "Ni", "Ni", "Ni", "Al", "Al", "Al", "Al", "N", "N", "N", "N", "Al", "Al", "Al", "Al", "N", "N", "N", "N", "Al", "Al", "Al", "Al", "N", "N", "N", "N", "Al", "Al", "Al", "Al", "N", "N", "N", "N", "Al", "Al", "Al", "Al", "N", "N", "N", "N", "Al", "Al", "Al", "Al", "N", "N", "N", "N", "Al", "Al", "Al", "Al", "N", "N", "N", "N", "Al", "Al", "Al", "Al", "N", "N", "N", "N", "Al", "Al", "Al", "Al", "N", "N", "N", "N", "B", "B", "Ni", "Ni", "Ni", "Ni", "Ni", "Ni", "B", "B", "Ni", "Ni", "Ni", "Ni", "Ni", "Ni", "B", "B", "Ni", "Ni", "Ni", "Ni", "Ni", "Ni", "B", "B", "Ni", "Ni", "Ni", "Ni", "Ni", "Ni", "B", "B", "Ni", "Ni", "Ni"], "cartesian_positions_angstrom": [[0.044, 2.251, -14.419], [-1.132, 4.288, -14.418], [4.205, 2.426, -14.295], [0.809, 4.052, -13.825], [-1.868, 6.093, -13.534], [2.475, 5.014, -13.215], [1.947, 2.522, -12.897], [0.052, 5.803, -12.896], [3.693, 2.131, -12.289], [-2.187, 4.522, -12.316], [-0.282, 1.223, -12.316], [-0.015, 3.577, -12.048], [1.576, 2.65, -10.344], [-0.022, 5.418, -10.343], [3.071, 5.358, -10.335], [-3.097, 5.384, -10.166], [0.002, 3.586, -9.741], [1.541, 6.247, -9.646], [3.076, 3.589, -9.646], [1.569, 0.905, -9.628], [0.001, 3.586, -7.8], [3.092, 3.592, -7.755], [1.552, 6.26, -7.755], [1.562, 0.901, -7.746], [1.548, 8.066, -7.18], [-1.542, 2.696, -7.174], [1.542, 2.696, -7.167], [0.001, 5.366, -7.167], [3.111, 5.382, -5.273], [-0.0, 5.373, -5.27], [-0.002, -0.002, -5.276], [1.547, 2.693, -5.27], [1.552, 6.275, -4.683], [1.551, 0.896, -4.684], [3.104, 3.587, -4.683], [-0.001, 3.585, -4.672], [1.553, 6.276, -2.781], [1.553, 0.897, -2.781], [3.106, 3.586, -2.781], [0.0, 3.586, -2.781], [3.106, 5.38, -2.193], [0.0, 5.38, -2.193], [0.0, 0.0, -2.193], [1.553, 2.69, -2.193], [3.106, 5.38, -0.294], [0.0, 5.38, -0.294], [0.0, 0.0, -0.294], [1.553, 2.69, -0.294], [1.553, 6.276, 0.294], [1.553, 0.897, 0.294], [3.106, 3.586, 0.294], [0.0, 3.586, 0.294], [1.553, 6.276, 2.193], [1.553, 0.897, 2.193], [3.106, 3.586, 2.193], [0.0, 3.586, 2.193], [3.106, 5.38, 2.781], [0.0, 5.38, 2.781], [0.0, 0.0, 2.781], [1.553, 2.69, 2.781], [3.106, 5.387, 4.684], [0.002, 5.388, 4.679], [0.001, 0.008, 4.681], [1.554, 2.697, 4.677], [1.552, 6.286, 5.271], [1.555, 0.906, 5.274], [3.104, 3.592, 5.27], [0.004, 3.596, 5.273], [3.108, 3.598, 7.168], [1.555, 6.295, 7.172], [1.555, 0.912, 7.173], [0.005, 3.599, 7.172], [3.109, 5.392, 7.734], [0.005, 0.022, 7.756], [0.002, 5.395, 7.775], [1.557, 2.704, 7.789], [3.066, 5.373, 9.628], [0.046, 5.412, 9.677], [4.625, 2.696, 9.662], [1.584, 2.732, 9.698], [-0.019, 3.596, 10.205], [1.573, 6.31, 10.191], [-1.559, 6.281, 10.239], [3.12, 3.614, 10.234], [-0.38, 3.452, 11.622], [-1.504, 6.192, 11.688], [2.178, 6.371, 12.107], [3.346, 4.294, 12.133], [3.076, 1.938, 12.348], [-0.32, 4.97, 12.94], [0.916, 2.901, 13.02], [0.525, 0.465, 13.261], [1.748, 4.765, 13.394], [2.191, 1.45, 14.076], [-1.283, 3.018, 14.181], [1.056, 6.538, 14.355], [2.971, 3.285, 14.371], [0.6, 1.89, 15.258], [-1.293, 5.211, 15.25], [1.033, 4.345, 15.329], [4.489, 2.747, 15.663], [-0.608, 3.407, 16.125], [2.835, 1.807, 16.401], [3.254, 4.273, 16.536], [2.074, 6.32, 16.526], [-0.264, 4.974, 17.407], [0.919, 2.923, 17.407], [0.514, 0.469, 17.548], [1.721, 4.756, 17.775], [2.148, 1.416, 18.319], [-1.309, 3.01, 18.596], [2.948, 3.246, 18.69], [1.027, 6.574, 18.687], [0.594, 1.895, 19.601], [-1.318, 5.215, 19.604], [1.002, 4.342, 19.623], [4.471, 2.758, 19.959], [-0.618, 3.407, 20.514], [2.844, 1.819, 20.71], [3.207, 4.257, 20.903], [2.03, 6.295, 20.902]]}}, {"contact_face": "(010)", "contact_strains_percent": [4.7, -4.6], "area_angstrom2": 66.8, "formula": "Al72B30N72Ni76", "electron_barrier_eV": 2.34, "hole_barrier_eV": 3.27, "interface_energy_J_per_m2": 2.48, "rough_electron_barrier_at_the_opposite_face_eV": 2.89, "k_mesh": [6, 2, 1], "largest_force_eV_per_angstrom": 0.031, "relaxation_settled": true, "thickest_mixed_layer_angstrom": 0.0, "contact_atoms": 106, "contact_atoms_over_3.6_angstrom_from_the_semiconductors": 72, "structure_from_the_learned_potential": {"lattice_angstrom": [[4.659, 2.69, 0.0], [-6.212, 10.759, 0.0], [-0.324, -2.938, 37.333]], "species": ["B", "B", "Ni", "Ni", "B", "B", "B", "B", "Ni", "Ni", "Ni", "Ni", "Ni", "Ni", "Ni", "Ni", "Ni", "Ni", "Ni", "Ni", "Ni", "Ni", "Ni", "Ni", "B", "B", "B", "B", "B", "B", "Ni", "Ni", "Ni", "Ni", "Ni", "Ni", "Al", "Al", "Al", "Al", "Al", "Al", "Al", "Al", "N", "N", "N", "N", "N", "N", "N", "N", "Al", "Al", "Al", "Al", "Al", "Al", "Al", "Al", "N", "N", "N", "N", "N", "N", "N", "N", "Al", "Al", "Al", "Al", "Al", "Al", "Al", "Al", "N", "N", "N", "N", "N", "N", "N", "N", "Al", "Al", "Al", "Al", "Al", "Al", "Al", "Al", "N", "N", "N", "N", "N", "N", "N", "N", "Al", "Al", "Al", "Al", "Al", "Al", "Al", "Al", "N", "N", "N", "N", "N", "N", "N", "N", "Al", "Al", "Al", "Al", "Al", "Al", "Al", "Al", "N", "N", "N", "N", "N", "N", "N", "N", "Al", "Al", "Al", "Al", "Al", "Al", "Al", "Al", "N", "N", "N", "N", "N", "N", "N", "N", "Al", "Al", "Al", "Al", "Al", "Al", "Al", "Al", "N", "N", "N", "N", "N", "N", "N", "N", "Al", "Al", "Al", "Al", "Al", "Al", "Al", "Al", "N", "N", "N", "N", "N", "N", "N", "N", "B", "B", "B", "B", "B", "Ni", "Ni", "Ni", "Ni", "B", "Ni", "Ni", "Ni", "Ni", "Ni", "Ni", "Ni", "Ni", "Ni", "Ni", "Ni", "Ni", "B", "B", "Ni", "B", "Ni", "Ni", "Ni", "Ni", "B", "Ni", "B", "B", "Ni", "Ni", "Ni", "Ni", "Ni", "Ni", "Ni", "Ni", "Ni", "Ni", "Ni", "Ni", "Ni", "Ni", "Ni", "Ni", "Ni", "Ni", "B", "B", "B", "B", "B", "B", "Ni", "Ni", "Ni", "Ni", "Ni", "Ni", "Ni", "Ni", "Ni", "Ni", "Ni", "Ni"], "cartesian_positions_angstrom": [[1.374, 1.41, -15.671], [0.334, 8.569, -15.662], [-4.401, 9.704, -15.647], [-1.579, 10.196, -15.65], [-2.784, 8.505, -15.618], [-1.806, 12.203, -15.618], [2.431, 5.042, -15.522], [-0.64, 4.974, -15.516], [0.606, 6.603, -15.512], [-2.295, 6.15, -15.524], [-0.196, 2.623, -15.514], [2.627, 3.029, -15.524], [-1.172, 8.062, -14.466], [0.18, 0.367, -14.464], [-4.084, 7.439, -14.427], [-3.374, 11.596, -14.426], [0.974, 4.489, -14.266], [-1.854, 3.987, -14.265], [-1.111, 11.648, -13.603], [-2.912, 9.37, -13.603], [-0.674, 5.954, -13.366], [3.262, 4.53, -13.345], [0.944, 7.973, -13.302], [1.161, 2.234, -13.277], [-4.221, 8.415, -12.557], [-2.588, 10.98, -12.558], [-0.802, 7.689, -12.535], [0.043, 0.851, -12.531], [-2.013, 4.917, -12.46], [1.679, 3.906, -12.456], [-2.635, 7.166, -12.414], [3.335, 2.215, -12.41], [-0.856, 9.625, -12.366], [-4.518, 10.604, -12.358], [-0.333, 3.835, -12.108], [1.585, 5.894, -12.094], [1.595, 2.662, -10.354], [-3.106, 5.432, -10.348], [3.074, 5.317, -10.262], [-1.559, 8.094, -10.26], [-6.195, 10.741, -10.257], [-0.07, 5.38, -10.254], [-4.623, 8.08, -10.246], [-3.077, 10.784, -10.245], [1.515, 6.287, -9.758], [-0.011, 3.546, -9.754], [1.557, 0.913, -9.656], [3.104, 3.568, -9.649], [0.017, 8.962, -9.654], [-1.568, 6.286, -9.648], [-3.087, 8.995, -9.634], [-1.518, 11.657, -9.633], [1.543, 6.283, -7.774], [-0.001, 3.574, -7.774], [3.105, 3.572, -7.742], [1.556, 0.899, -7.741], [0.003, 8.969, -7.74], [-1.565, 6.284, -7.74], [-3.099, 8.976, -7.73], [-1.541, 11.657, -7.73], [0.001, 5.37, -7.212], [3.097, 5.384, -7.212], [1.552, 8.058, -7.179], [1.542, 2.694, -7.179], [0.003, 0.004, -7.164], [-1.548, 8.07, -7.163], [-4.648, 8.068, -7.159], [-3.102, 10.769, -7.16], [-4.655, 8.069, -5.256], [-3.104, 10.762, -5.257], [1.552, 8.065, -5.265], [-1.55, 8.07, -5.259], [3.103, 5.382, -5.278], [0.001, 5.375, -5.278], [0.002, 0.002, -5.259], [1.549, 2.691, -5.265], [-1.55, 11.657, -4.681], [1.553, 0.9, -4.682], [0.003, 8.963, -4.682], [-3.103, 8.967, -4.68], [1.55, 6.271, -4.693], [-1.551, 6.271, -4.693], [3.103, 3.59, -4.692], [-0.005, 3.586, -4.693], [-1.553, 11.656, -2.781], [1.553, 0.897, -2.781], [0.0, 8.966, -2.781], [-3.106, 8.966, -2.781], [1.553, 6.276, -2.781], [-1.553, 6.276, -2.781], [3.106, 3.586, -2.781], [0.0, 3.586, -2.781], [-4.659, 8.069, -2.193], [-3.106, 10.759, -2.193], [1.553, 8.069, -2.193], [-1.553, 8.069, -2.193], [3.106, 5.38, -2.193], [0.0, 5.38, -2.193], [0.0, 0.0, -2.193], [1.553, 2.69, -2.193], [-4.659, 8.069, -0.294], [-3.106, 10.759, -0.294], [1.553, 8.069, -0.294], [-1.553, 8.069, -0.294], [3.106, 5.38, -0.294], [0.0, 5.38, -0.294], [0.0, 0.0, -0.294], [1.553, 2.69, -0.294], [-1.553, 11.656, 0.294], [1.553, 0.897, 0.294], [0.0, 8.966, 0.294], [-3.106, 8.966, 0.294], [1.553, 6.276, 0.294], [-1.553, 6.276, 0.294], [3.106, 3.586, 0.294], [0.0, 3.586, 0.294], [-1.553, 11.656, 2.193], [1.553, 0.897, 2.193], [0.0, 8.966, 2.193], [-3.106, 8.966, 2.193], [1.553, 6.276, 2.193], [-1.553, 6.276, 2.193], [3.106, 3.586, 2.193], [0.0, 3.586, 2.193], [-4.659, 8.069, 2.781], [-3.106, 10.759, 2.781], [1.553, 8.069, 2.781], [-1.553, 8.069, 2.781], [3.106, 5.38, 2.781], [0.0, 5.38, 2.781], [0.0, 0.0, 2.781], [1.553, 2.69, 2.781], [-4.664, 8.072, 4.666], [-3.109, 10.757, 4.671], [1.556, 8.074, 4.676], [-1.556, 8.073, 4.673], [3.109, 5.376, 4.671], [0.006, 5.382, 4.671], [0.001, -0.004, 4.685], [1.558, 2.684, 4.672], [-1.558, 11.642, 5.297], [1.559, 0.889, 5.299], [-0.007, 8.98, 5.274], [-3.12, 8.969, 5.293], [1.56, 6.279, 5.264], [-1.548, 6.286, 5.271], [3.107, 3.578, 5.285], [0.008, 3.581, 5.258], [0.006, 3.583, 7.136], [-0.005, 8.984, 7.155], [1.566, 6.28, 7.153], [-1.545, 6.284, 7.161], [-3.12, 8.973, 7.176], [3.105, 3.582, 7.18], [-1.561, 11.636, 7.184], [-4.655, 11.647, 7.193], [1.537, 8.092, 7.717], [0.015, 5.366, 7.728], [-1.53, 2.692, 7.749], [-1.545, 13.416, 7.766], [-1.564, 8.104, 7.765], [1.537, 2.683, 7.801], [-4.664, 8.081, 7.857], [-3.102, 10.739, 7.874], [-3.058, 5.377, 9.596], [0.036, 5.434, 9.616], [4.63, 2.678, 9.634], [-1.556, 8.044, 9.635], [3.094, 5.374, 9.644], [1.572, 2.713, 9.688], [-0.015, 10.762, 9.741], [-3.117, 10.714, 9.774], [-1.535, 6.29, 10.065], [1.574, 6.308, 10.106], [3.136, 3.59, 10.148], [-4.682, 11.622, 10.242], [-0.005, 8.95, 10.242], [-0.03, 3.634, 10.359], [-1.577, 11.639, 10.396], [-3.106, 8.897, 10.445], [-0.004, 8.829, 11.67], [-0.583, 4.132, 11.71], [1.296, 0.944, 11.718], [-1.762, 11.982, 11.828], [-2.902, 8.525, 11.858], [-1.268, 6.077, 11.933], [1.928, 6.647, 11.981], [3.741, 3.431, 12.04], [1.071, 2.961, 12.148], [2.225, 4.674, 12.437], [-3.358, 6.675, 12.948], [-3.422, 12.128, 13.002], [-1.317, 8.507, 13.023], [-5.279, 10.272, 13.075], [0.507, 5.03, 13.218], [-1.052, 2.97, 13.328], [-1.612, 10.842, 13.71], [-3.557, 8.827, 13.766], [0.417, 7.275, 13.942], [-1.751, 5.115, 14.006], [0.617, 1.576, 14.079], [2.41, 3.628, 14.111], [-2.086, 9.304, 15.066], [-5.121, 9.159, 15.058], [-0.048, 9.539, 15.08], [-0.11, 5.71, 15.16], [-3.861, 10.827, 15.135], [-2.067, 13.062, 15.17], [-1.855, 7.277, 15.144], [1.977, 5.85, 15.239], [-0.984, 2.019, 15.294], [0.217, 3.701, 15.308], [2.12, 2.042, 15.324], [-3.131, 5.654, 15.276], [2.453, 3.645, 16.509], [0.317, 7.224, 16.414], [-1.685, 10.836, 16.32], [0.552, 1.532, 16.49], [-1.55, 5.138, 16.44], [-3.602, 8.73, 16.322], [-5.3, 10.111, 17.236], [-1.17, 2.956, 17.286], [-3.287, 6.549, 17.194], [-3.388, 12.211, 17.247], [0.715, 5.055, 17.295], [-1.364, 8.669, 17.186], [3.895, 3.382, 18.516], [1.788, 6.96, 18.464], [-0.275, 10.572, 18.418], [1.04, 2.924, 18.514], [-1.076, 6.531, 18.443], [-3.105, 10.113, 18.429], [1.292, 0.928, 18.478], [-0.823, 4.53, 18.499], [-2.882, 8.114, 18.419], [-1.868, 11.78, 18.482], [2.27, 4.583, 18.521], [0.169, 8.165, 18.423], [-3.419, 12.232, 19.721], [0.718, 5.027, 19.735], [-1.359, 8.643, 19.648], [-5.31, 10.147, 19.713], [-1.161, 2.953, 19.743], [-3.276, 6.544, 19.648], [2.461, 3.657, 20.58], [0.348, 7.225, 20.478], [-1.717, 10.819, 20.46], [0.562, 1.568, 20.583], [-1.563, 5.14, 20.466], [-3.612, 8.731, 20.471]]}, "structure_relaxed_in_r2scan": {"lattice_angstrom": [[4.659, 2.69, 0.0], [-6.212, 10.759, 0.0], [-0.327, -2.909, 37.364]], "species": ["B", "B", "Ni", "Ni", "B", "B", "B", "B", "Ni", "Ni", "Ni", "Ni", "Ni", "Ni", "Ni", "Ni", "Ni", "Ni", "Ni", "Ni", "Ni", "Ni", "Ni", "Ni", "B", "B", "B", "B", "B", "B", "Ni", "Ni", "Ni", "Ni", "Ni", "Ni", "Al", "Al", "Al", "Al", "Al", "Al", "Al", "Al", "N", "N", "N", "N", "N", "N", "N", "N", "Al", "Al", "Al", "Al", "Al", "Al", "Al", "Al", "N", "N", "N", "N", "N", "N", "N", "N", "Al", "Al", "Al", "Al", "Al", "Al", "Al", "Al", "N", "N", "N", "N", "N", "N", "N", "N", "Al", "Al", "Al", "Al", "Al", "Al", "Al", "Al", "N", "N", "N", "N", "N", "N", "N", "N", "Al", "Al", "Al", "Al", "Al", "Al", "Al", "Al", "N", "N", "N", "N", "N", "N", "N", "N", "Al", "Al", "Al", "Al", "Al", "Al", "Al", "Al", "N", "N", "N", "N", "N", "N", "N", "N", "Al", "Al", "Al", "Al", "Al", "Al", "Al", "Al", "N", "N", "N", "N", "N", "N", "N", "N", "Al", "Al", "Al", "Al", "Al", "Al", "Al", "Al", "N", "N", "N", "N", "N", "N", "N", "N", "Al", "Al", "Al", "Al", "Al", "Al", "Al", "Al", "N", "N", "N", "N", "N", "N", "N", "N", "B", "B", "B", "B", "B", "Ni", "Ni", "Ni", "Ni", "B", "Ni", "Ni", "Ni", "Ni", "Ni", "Ni", "Ni", "Ni", "Ni", "Ni", "Ni", "Ni", "B", "B", "Ni", "B", "Ni", "Ni", "Ni", "Ni", "B", "Ni", "B", "B", "Ni", "Ni", "Ni", "Ni", "Ni", "Ni", "Ni", "Ni", "Ni", "Ni", "Ni", "Ni", "Ni", "Ni", "Ni", "Ni", "Ni", "Ni", "B", "B", "B", "B", "B", "B", "Ni", "Ni", "Ni", "Ni", "Ni", "Ni", "Ni", "Ni", "Ni", "Ni", "Ni", "Ni"], "cartesian_positions_angstrom": [[1.373, 1.389, -15.71], [0.324, 8.572, -15.699], [-4.403, 9.698, -15.673], [-1.579, 10.186, -15.679], [-2.788, 8.484, -15.664], [-1.819, 12.197, -15.668], [2.416, 5.034, -15.57], [-0.649, 4.961, -15.575], [0.599, 6.596, -15.542], [-2.302, 6.152, -15.563], [-0.201, 2.61, -15.551], [2.623, 3.013, -15.57], [-1.177, 8.042, -14.502], [0.162, 0.36, -14.505], [-4.1, 7.464, -14.468], [-3.358, 11.564, -14.471], [0.957, 4.464, -14.321], [-1.87, 3.986, -14.323], [-1.128, 11.667, -13.623], [-2.895, 9.345, -13.622], [-0.701, 5.954, -13.398], [3.245, 4.5, -13.396], [0.918, 7.973, -13.361], [1.143, 2.205, -13.352], [-4.226, 8.408, -12.581], [-2.603, 10.98, -12.582], [-0.835, 7.694, -12.566], [0.026, 0.82, -12.566], [-2.042, 4.895, -12.486], [1.654, 3.874, -12.484], [-2.666, 7.13, -12.416], [3.282, 2.208, -12.416], [-0.866, 9.638, -12.404], [-4.517, 10.586, -12.404], [-0.376, 3.81, -12.238], [1.549, 5.858, -12.239], [1.589, 2.691, -10.335], [-3.086, 5.411, -10.333], [3.068, 5.361, -10.286], [-1.548, 8.078, -10.279], [-6.203, 10.759, -10.28], [-0.034, 5.359, -10.283], [-4.631, 8.076, -10.281], [-3.087, 10.781, -10.282], [1.52, 6.292, -9.695], [-0.004, 3.55, -9.698], [1.556, 0.922, -9.663], [3.108, 3.599, -9.651], [0.024, 8.957, -9.663], [-1.541, 6.273, -9.65], [-3.087, 8.985, -9.653], [-1.528, 11.664, -9.653], [1.543, 6.282, -7.772], [-0.001, 3.576, -7.774], [3.106, 3.587, -7.758], [1.555, 0.903, -7.764], [0.006, 8.966, -7.764], [-1.553, 6.277, -7.758], [-3.099, 8.973, -7.761], [-1.544, 11.659, -7.762], [0.002, 5.37, -7.181], [3.099, 5.387, -7.181], [1.556, 8.066, -7.168], [1.55, 2.695, -7.169], [0.002, 0.005, -7.167], [-1.548, 8.07, -7.167], [-4.651, 8.069, -7.168], [-3.103, 10.767, -7.168], [-4.656, 8.07, -5.272], [-3.104, 10.762, -5.272], [1.554, 8.069, -5.271], [-1.551, 8.071, -5.271], [3.104, 5.382, -5.276], [0.001, 5.377, -5.276], [0.002, 0.002, -5.271], [1.552, 2.691, -5.271], [-1.55, 11.657, -4.678], [1.554, 0.899, -4.678], [0.002, 8.967, -4.677], [-3.104, 8.968, -4.678], [1.552, 6.275, -4.68], [-1.551, 6.275, -4.681], [3.106, 3.589, -4.681], [-0.002, 3.586, -4.68], [-1.553, 11.656, -2.781], [1.553, 0.897, -2.781], [0.0, 8.966, -2.781], [-3.106, 8.966, -2.781], [1.553, 6.276, -2.781], [-1.553, 6.276, -2.781], [3.106, 3.586, -2.781], [0.0, 3.586, -2.781], [-4.659, 8.069, -2.193], [-3.106, 10.759, -2.193], [1.553, 8.069, -2.193], [-1.553, 8.069, -2.193], [3.106, 5.38, -2.193], [0.0, 5.38, -2.193], [0.0, 0.0, -2.193], [1.553, 2.69, -2.193], [-4.659, 8.069, -0.294], [-3.106, 10.759, -0.294], [1.553, 8.069, -0.294], [-1.553, 8.069, -0.294], [3.106, 5.38, -0.294], [0.0, 5.38, -0.294], [0.0, 0.0, -0.294], [1.553, 2.69, -0.294], [-1.553, 11.656, 0.294], [1.553, 0.897, 0.294], [0.0, 8.966, 0.294], [-3.106, 8.966, 0.294], [1.553, 6.276, 0.294], [-1.553, 6.276, 0.294], [3.106, 3.586, 0.294], [0.0, 3.586, 0.294], [-1.553, 11.656, 2.193], [1.553, 0.897, 2.193], [0.0, 8.966, 2.193], [-3.106, 8.966, 2.193], [1.553, 6.276, 2.193], [-1.553, 6.276, 2.193], [3.106, 3.586, 2.193], [0.0, 3.586, 2.193], [-4.659, 8.069, 2.781], [-3.106, 10.759, 2.781], [1.553, 8.069, 2.781], [-1.553, 8.069, 2.781], [3.106, 5.38, 2.781], [0.0, 5.38, 2.781], [0.0, 0.0, 2.781], [1.553, 2.69, 2.781], [-4.664, 8.069, 4.67], [-3.109, 10.755, 4.676], [1.558, 8.073, 4.682], [-1.556, 8.072, 4.68], [3.11, 5.373, 4.678], [0.006, 5.382, 4.678], [0.001, -0.006, 4.693], [1.561, 2.684, 4.678], [-1.557, 11.638, 5.288], [1.562, 0.888, 5.291], [-0.007, 8.979, 5.267], [-3.12, 8.967, 5.285], [1.563, 6.279, 5.253], [-1.547, 6.286, 5.264], [3.11, 3.576, 5.283], [0.011, 3.58, 5.247], [0.011, 3.581, 7.134], [-0.004, 8.981, 7.158], [1.572, 6.28, 7.152], [-1.542, 6.284, 7.166], [-3.12, 8.967, 7.179], [3.109, 3.579, 7.194], [-1.556, 11.628, 7.184], [-4.652, 11.645, 7.196], [1.54, 8.091, 7.696], [0.021, 5.367, 7.699], [-1.526, 2.694, 7.724], [-1.537, 13.407, 7.746], [-1.563, 8.102, 7.75], [1.538, 2.679, 7.786], [-4.662, 8.075, 7.847], [-3.099, 10.735, 7.851], [-3.055, 5.377, 9.588], [0.042, 5.437, 9.598], [4.637, 2.666, 9.626], [-1.558, 8.038, 9.638], [3.1, 5.379, 9.636], [1.57, 2.716, 9.695], [-0.022, 10.746, 9.752], [-3.119, 10.708, 9.767], [-1.529, 6.283, 10.032], [1.581, 6.31, 10.072], [3.149, 3.59, 10.087], [-4.681, 11.617, 10.216], [-0.003, 8.932, 10.225], [-0.035, 3.655, 10.314], [-1.587, 11.637, 10.376], [-3.106, 8.89, 10.42], [0.012, 8.749, 11.661], [-0.558, 4.143, 11.682], [1.307, 0.975, 11.69], [-1.786, 11.98, 11.813], [-2.902, 8.533, 11.844], [-1.24, 6.111, 11.924], [1.891, 6.698, 11.978], [3.688, 3.461, 12.013], [1.078, 2.954, 12.187], [2.209, 4.719, 12.416], [-3.366, 6.683, 12.92], [-3.424, 12.144, 12.985], [-1.334, 8.508, 13.001], [-5.318, 10.289, 13.043], [0.502, 5.036, 13.2], [-1.062, 2.999, 13.292], [-1.619, 10.836, 13.682], [-3.575, 8.85, 13.728], [0.4, 7.28, 13.915], [-1.738, 5.146, 14.0], [0.6, 1.584, 14.072], [2.425, 3.655, 14.099], [-2.102, 9.317, 15.05], [-5.133, 9.166, 15.029], [-0.052, 9.553, 15.058], [-0.118, 5.729, 15.14], [-3.877, 10.843, 15.109], [-2.068, 13.083, 15.172], [-1.875, 7.296, 15.141], [1.982, 5.885, 15.222], [-0.996, 2.043, 15.279], [0.213, 3.724, 15.295], [2.105, 2.063, 15.301], [-3.147, 5.649, 15.249], [2.436, 3.658, 16.49], [0.3, 7.238, 16.396], [-1.696, 10.845, 16.291], [0.544, 1.56, 16.478], [-1.561, 5.159, 16.426], [-3.623, 8.747, 16.293], [-5.326, 10.121, 17.221], [-1.193, 2.971, 17.276], [-3.31, 6.56, 17.177], [-3.402, 12.218, 17.228], [0.696, 5.068, 17.284], [-1.392, 8.676, 17.167], [3.867, 3.394, 18.499], [1.764, 6.98, 18.45], [-0.303, 10.578, 18.392], [1.018, 2.931, 18.506], [-1.104, 6.541, 18.428], [-3.128, 10.116, 18.406], [1.274, 0.933, 18.455], [-0.84, 4.539, 18.486], [-2.902, 8.115, 18.398], [-1.89, 11.793, 18.466], [2.246, 4.601, 18.506], [0.142, 8.184, 18.404], [-3.438, 12.23, 19.707], [0.7, 5.036, 19.722], [-1.381, 8.649, 19.638], [-5.335, 10.166, 19.698], [-1.192, 2.971, 19.73], [-3.308, 6.558, 19.639], [2.448, 3.666, 20.563], [0.336, 7.237, 20.463], [-1.715, 10.832, 20.446], [0.546, 1.59, 20.568], [-1.572, 5.172, 20.456], [-3.63, 8.754, 20.45]]}}], "notes_on_the_results": {"notes": ["the search could add or remove atoms at the chemical potentials given, as if from a reservoir, and the interface energy includes what that gained; had the two crystals been their only source, with pure elements left over, the same cells would give 2.54 J/m², or less if those elements reacted in turn"]}, "run_times": ["structure search with the learned potential PET-MAD, 2 runs (121 to 250 atoms): 579 to 1,585 s each on 16 vCPUs (AMD EPYC, Intel Xeon).", "r²SCAN relaxation in our DFT code, 2 runs (121 to 250 atoms): 108 to 1,111 s each on 16 vCPUs (AMD EPYC, Intel Xeon).", "r²SCAN single point in our DFT code (121 atoms): 571 s on 16 vCPUs (AMD EPYC).", "r²SCAN single point in our DFT code (250 atoms): 233 s on 16 vCPUs (AMD EPYC)."]}